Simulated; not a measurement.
{"defect": "a dangling bond on C, backed by three Si", "passivant": "OH", "place": "0.9 Å into the 4H-SiC from interface 2, the C face, (000-1), of 4H-SiC under SiO₂", "stack": "SiO₂ on the polar faces of 4H-SiC", "series": ["one dangling bond's passivants (at H186, a dangling bond on C, backed by three Si) in a stack of SiO₂ on the polar faces of 4H-SiC, by the passivant", "OH on the dangling bonds in a stack of SiO₂ on the polar faces of 4H-SiC"], "model": "The clean cell has 282 atoms and is 11.1 × 11.1 Å in the plane. It repeats 15 Å of 4H-SiC and 11 Å of amorphous SiO₂, with no vacuum. In the plane the 4H-SiC has r²SCAN's lattice constant (a = 3.078 Å). The film is one small, fully bonded network of about 2.2 g/cm³, which stands in for the glass. Interface 1 has 11 Si–O bonds to the film, with one C adatom on three Si. Interface 2 has eight C–Si and three C–O bonds to the film. The cell is one of 48 networks that were annealed by switching bonds under a model of springs, with eight H atoms on chosen sorts of site. The learned potential PET-MAD relaxed the lowest, and r²SCAN chose among eight for a low energy, a clean gap, a small field in the channel and a usual density. The cell was aged until 47 anneals and pushes with PET-MAD proposed nothing that r²SCAN put 0.01 eV lower. r²SCAN then relaxed its atoms and its period. A real interface has many local structures, and this is only one.", "method": "Plane-wave PAW DFT in our DFT code, with waves that fade out about a cutoff of 510 eV and end at 561, the one k-point (¼, ¼, ¼) and 0.01 eV of Gaussian smearing. The meta-GGA r²SCAN and the screened hybrid HSE06 each relaxed all the atoms, at a fixed lattice. The learned potential PET-MAD, which knows no charge, relaxed 12 starts of the bare defect and 50 with the passivant, and proposed their forms. Rough neutral single points, and then the relaxed states' orbitals, suggested which charges could be stable with the Fermi level between about -1.6 and 4.7 eV on HSE06's scale below. No charge past ±4 was tried, nor past ±2 in a cell that differs from the clean one only by an O atom or an added H. r²SCAN relaxed the likeliest forms, and any that were built by rule, with the charge +1, 0 or −1 when bare and +2, +1 or 0 with the passivant. In each charge that the passivated one held, it also relaxed any new form among the lowest two that another learned potential found from those forms and 32 or more distortions. For the passivated defect that search had two rounds, whose starts and forms are counted together, repeats included. The second had more and other distortions, and handed up to twice as many forms to r²SCAN. HSE06 relaxed the lowest of them, and further starts. Each charge's lowest state was then solved again with a free spin and a search for lower electronic states. A charge counts only if it stays at the defect, and its periodic images are removed by this study's own solution of Komsa and Pasquarello's model for layered dielectrics. The single points are only of the charges that HSE06 holds. So small a cell can't show a shallow level. A layer's band edges are calculated apart, in the same functional on a k-mesh, and lined up by the potential at its inner atoms. They are the bulk material's, and lack a thin layer's confinement, though a monolayer's are those of the lone sheet. A crystal's have r²SCAN's shift from spin–orbit coupling, which nothing else has, and a glass's lie in the tails of its bands. No energy has vibrations or temperature.", "known_errors": "Against 10 measured activation energies of H₂'s reaction with dangling bonds and of the H's loss, with zero-point terms, HSE06 was 0.35 eV off on average (16% of their size). That missed our marks, but beat predicting no change between like cases. The others' mean misses were: HISS 0.36 eV (17%), r²SCAN 0.39 eV (18%). At the Si and Ge of a channel, its barriers counted from H₂ in the gas were on average 0.33 eV too low (21%), and its energies to free an H atom 0.48 eV too high (18%). Some of the measured barriers count from H₂ dissolved in the oxide, which could move that first error by 0.1 eV (6%) either way. Those are all in Si, SiGe, SiC or SiO₂, and no other material's, passivant's or step's energy was checked. r²SCAN's anharmonic X–H stretches were on average 2.6% from 12 measured ones, some of them on free surfaces. That failed our check, as it did no better between like cases than predicting no change. Against 10 measured levels of dangling bonds at Si and SiC under SiO₂, HSE06 was 0.58 eV off on average (28% of the gap). That failed our check, as it did no better between like cases than predicting no change. On Si its +1/0 levels were on average 0.31 eV too low (28%), and its 0/−1 levels 0.13 eV too high (12%). On SiC those of a C adatom over a second-layer C, which may not be the measured centre, were 2.01 eV too high (62%). On the hollow site, which was tried afterwards, its +1/0 level was 0.43 eV too low (13%), and its 0/−1 level 0.92 eV too high (28%). Against 46 measured levels of main-group defects in bulk crystals, placed in the middle of such stacks' channels, HSE06 gave a value for 43, and was 0.13 eV off on average (7% of the gap). That missed our marks, but beat predicting no change between like cases. Against 24 measured levels of transition metals placed likewise, HSE06 was 0.18 eV off on average (13% of the gap). That passed our check. Against 9 measured levels in insulators, which are less surely assigned, HSE06 gave a value for 7, and was 0.54 eV off on average (8% of the insulator's calculated gap), mostly too low. That missed our marks, but beat predicting no change between like cases. Against 36 measured valence offsets at insulators, HSE06 was 0.73 eV off on average (36% of their size), mostly too low. That missed our marks, but beat predicting no change between like cases. HSE06's isotropic hyperfine couplings were a median of 22% from 9 measured ones. That missed our marks, but beat predicting no change between like cases. This stack's HSE06 barrier for holes from 4H-SiC into amorphous SiO₂, at its (0001) face, is 0.64 eV (23%) under the median of 4 laboratories' measurements, which span 1.1 eV. This stack's HSE06 barrier for electrons from the valence edge of 4H-SiC into amorphous SiO₂, at its (0001) face, is 0.72 eV (12%) under one laboratory's measurement. A 4×4 k-mesh moved r²SCAN's formation energies of seven defects by up to 0.03 eV (about 1%) in a stack on Si that is 12 Å wide, and a Si vacancy's by 0.18 eV (about 5%) in one of 11 Å. The search for forms had one round unless the method says two, and it can miss a lower one, above all in a glass. After one round, a harder search put some charge over 0.1 eV lower in r²SCAN in 18 of 70 random defects, by 0.55 eV on average (19% of those formation energies) and up to 1.3. After two, a third round did so in 8 of 50 others, by 0.47 eV on average (23% of those formation energies) and up to 1.0. A state with fewer than two unpaired electrons had our DFT code's light search for lower electronic states, and its standard one lowered none of 180 such states. In 139 defects, VASP's r²SCAN levels on the same structures differed by 0.02 eV on average (0.8% of the first layer's HSE06 gap). In 73 cases drawn at random, a wider search from another seed found a passivated form over 0.1 eV lower in r²SCAN for 21, by up to 3.44 eV (74% of its binding energy). In 69 cases, VASP's r²SCAN binding energy on the same structures differed by 0.03 eV on average (0.5%).", "notes": ["The stack was built round an H atom at this site, so a larger passivant may have less room than one that was there as the insulator grew.", "In each charge the search preferred forms in which the passivant stays as a cap on that atom. One with other bonds can be lower.", "Bare: At a level outside the gap of 4H-SiC, one of the two charges would in time give its carrier to those bands. It stays at the defect here, since this thin cell's gap is wider or its own atoms hold it.", "With the passivant: Other charges were tried only in r²SCAN, which gave none that HSE06 took up. This cell can't show a shallow level.", "With the passivant: The defect may have further levels in its own layer's wider gap, since a charge whose orbital lies in the bands of 4H-SiC can't be kept on it here.", "With the passivant: In charge 0 it lies 0.3 Å into the amorphous SiO₂ from interface 2, the C face, (000-1), of 4H-SiC under SiO₂."], "conventions": "Edges, levels and orbitals count from each functional's own valence edge of 4H-SiC, where that layer comes nearest to the bare defect. A built-in field makes that edge vary with depth, which moves any energy that changes the charge. A binding energy is what it takes to remove the passivant, and a reaction energy is negative where passivation gives energy off. An energy at an edge or at mid-gap has the Fermi level there in 4H-SiC, and each defect in its lowest held charge. Atoms keep their numbers in the clean stack, added ones follow those, and z runs across the layers. Each near atom is at its periodic image nearest the defect, so a bond may cross the cell's edge. An IAO charge is an atom's charge in our DFT code's intrinsic atomic orbitals.", "band_edges_eV": {"HSE06": {"4H-SiC": {"valence": 0.0, "conduction": 3.13}, "amorphous SiO₂": {"valence": -2.36, "conduction": 5.11}}, "HISS": {"4H-SiC": {"valence": 0.0, "conduction": 3.67}, "amorphous SiO₂": {"valence": -2.67, "conduction": 5.87}}, "TASK": {"4H-SiC": {"valence": 0.0, "conduction": 2.96}, "amorphous SiO₂": {"valence": -2.12, "conduction": 6.38}}, "r²SCAN": {"4H-SiC": {"valence": 0.0, "conduction": 2.6}, "amorphous SiO₂": {"valence": -1.92, "conduction": 4.44}}, "G₀W₀ from HSE06, in the bulk crystal, on HSE06's scale, with no like correction to the defect's levels": {"known_error": "G₀W₀'s edges aren't shown to be better than the hybrids'. It has no vertex terms or vibrations, its gap of Si is 1.41 eV, or 26% over the 1.12 measured at room temperature, and a start from r²SCAN made seven crystals' gaps 6 to 15% narrower.", "4H-SiC": {"valence": -0.68, "conduction": 3.01}}}, "binding_energy_eV": {"against a free OH radical": {"with both in charge 0": {"HSE06": 2.67, "HISS": 2.67, "r²SCAN": 2.63}, "at the valence edge": {"HSE06": 2.67, "HISS": 2.67, "r²SCAN": 2.63}, "at mid-gap": {"HSE06": 2.67, "HISS": 2.67, "r²SCAN": 2.63}, "at the conduction edge": {"HSE06": 1.39, "HISS": 1.27, "r²SCAN": 1.51}}}, "reaction_energy_at_mid-gap_eV": {"exchanging atoms with O₂ molecules and H₂ molecules": {"HSE06": -2.28, "HISS": -2.44, "r²SCAN": -2.18}, "from H₂O, giving off 1/2 H₂": {"HSE06": 0.34, "HISS": 0.32, "r²SCAN": 0.31}}, "effect on the gap of 4H-SiC": {"bare, it has a deep level in the gap; with the passivant, it is neutral across the gap": ["HSE06", "HISS", "r²SCAN"]}, "lowest_held_charges_as_the_Fermi_level_rises_through_that_gap": {"bare": {"HSE06": ["0", "−1"], "HISS": ["0", "−1"], "TASK": ["0", "−1"], "r²SCAN": ["0", "−1"]}, "passivated": {"HSE06": ["0"], "HISS": ["0"], "r²SCAN": ["0"]}}, "charge_transition_levels_eV": {"bare": {"+1/0": {"HSE06": -0.1, "HISS": -0.06, "TASK": -0.25}, "0/−1": {"HSE06": 1.86, "HISS": 2.27, "TASK": 1.53, "r²SCAN": 1.49}}, "passivated": "No deep level was found."}, "agreement_of_the_functionals": {"spread_of_the_binding_energy_at_mid-gap": "0.04 eV, or 1% of HSE06's binding energy", "all_give_the_reaction_with_the_elements_one_sign": true, "all_give_one_effect_on_the_gap": true}, "bare_at_mid-gap_in_HSE06": [{"charge": "0", "net_spin_moment_mu_B": 1, "atoms": [{"atom": "C12", "bonds_angstrom": {"Si27": 1.838, "Si29": 1.843, "Si26": 1.844}, "bond_angles_degrees": [114.8, 115.4, 116.7], "iao_charge": -0.83, "iao_charge_in_the_clean_stack": -1.0}], "largest_move_of_a_host_atom_angstrom": {"within 5 Å": 0.14, "beyond": 0.04}, "hirshfeld_spins": {"C12": 0.6}, "hyperfine_couplings_MHz": [{"atom": "C12", "isotope": "C-13", "isotropic": 98.8, "principal_values": [33.4, 33.5, 229.6]}, {"atom": "Si29", "isotope": "Si-29", "isotropic": 34.2, "principal_values": [33.0, 33.4, 36.2]}, {"atom": "Si27", "isotope": "Si-29", "isotropic": 32.4, "principal_values": [31.2, 31.8, 34.1]}, {"atom": "Si26", "isotope": "Si-29", "isotropic": 31.9, "principal_values": [30.8, 31.2, 33.8]}], "localised_orbitals": [{"eV": 2.34, "spin": "down", "filling": 0.0, "share_on_the_near_atoms": 0.86, "largest_shares": {"C12": 0.55}}], "included_correction_for_periodic_images_eV": 0.0}], "passivated_in_HSE06": [{"charge": "0", "net_spin_moment_mu_B": 0, "atoms": [{"atom": "O283", "bonds_angstrom": {"H284": 0.975, "C12": 1.431}, "bond_angles_degrees": [109.8], "iao_charge": -0.57}, {"atom": "H284", "bonds_angstrom": {"O283": 0.975}, "iao_charge": 0.37}, {"atom": "C12", "bonds_angstrom": {"O283": 1.431, "Si27": 1.861, "Si29": 1.883, "Si26": 1.886}, "bond_angles_degrees": [92.4, 109.1, 112.2, 112.6, 113.0, 115.9], "iao_charge": -0.6, "iao_charge_in_the_clean_stack": -1.0}], "new_bonds_angstrom": {"C12–O283": 1.43, "O283–H284": 0.97}, "largest_move_of_a_host_atom_angstrom": {"within 5 Å": 0.4, "beyond": 0.11}, "included_correction_for_periodic_images_eV": 0.0, "near_atoms_angstrom": {"O283": [-0.38, 0.11, -0.27], "H284": [0.4, -0.02, -0.84], "C12": [-0.01, -0.08, 1.1], "O233": [1.77, 0.15, -1.52], "Si29": [1.74, 0.41, 1.56], "Si27": [-1.28, 1.14, 1.7], "Si26": [-0.44, -1.85, 1.62], "O228": [-0.59, -2.38, -1.47], "Si213": [-0.76, 2.67, -0.97], "O237": [-2.42, -0.57, -1.58], "O263": [0.41, 2.18, -1.98], "C5": [-0.78, 2.78, 0.93], "Si209": [-2.1, -2.03, -0.99], "Si204": [2.87, -0.88, -0.9], "Si206": [-2.97, 0.75, -0.86], "Si210": [1.21, 1.04, -2.76], "C11": [-2.96, 0.63, 1.01], "O266": [-2.19, 2.04, -1.41], "O262": [2.15, -2.27, -1.42], "O252": [0.09, 0.15, -3.53], "C44": [1.73, 0.38, 3.47]}}], "hydrogen's_vibrations_in_r²SCAN": {"charge": "0", "stretches_with_only_that_bond's_atoms_moving_per_cm": [{"bond": "O283–H284", "length_angstrom": 0.979, "with_H": {"harmonic": 3335, "anharmonic_fundamental": 3032}, "with_D": {"harmonic": 2428, "anharmonic_fundamental": 2268}}]}, "charges_tried_and_not_held_with_the_passivant": {"r²SCAN": {"+2": "a hole lay in the stack's own filled states, wholly or in part", "+1": "a hole lay in the stack's own filled states, wholly or in part"}}, "run_times": ["r²SCAN relaxation in our DFT code, 5 runs (281 to 282 atoms): 48 to 178 s each on 16 vCPUs (AMD EPYC, Intel Xeon, Intel Xeon 6975P-C).", "search of the defect's forms with the learned potential PET-MAD, 3 runs (281 to 283 atoms): 208 to 782 s each on 16 vCPUs (AMD EPYC, Intel Xeon).", "r²SCAN single point with a search for lower states in our DFT code, 5 runs (281 to 282 atoms): 100 to 753 s each on 16 vCPUs (AMD EPYC, Intel Xeon, Intel Xeon 6975P-C).", "r²SCAN rough single points on the proposed forms in our DFT code, 5 runs (281 to 283 atoms): 29 to 114 s each on 16 vCPUs (AMD EPYC, AMD EPYC 9755).", "HSE06 relaxation in our DFT code, 4 runs (281 to 282 atoms): 221 to 911 s each on 16 vCPUs (AMD EPYC, AMD EPYC 9755, Intel Xeon, Intel Xeon 6975P-C).", "HSE06 single point with a search for lower states in our DFT code (282 atoms): 29 s on one H200.", "HSE06 single point with a search for lower states in our DFT code, 3 runs (281 atoms): 785 to 1,143 s each on 32 vCPUs (AMD EPYC 9755, Intel Xeon).", "HISS single point with a search for lower states in our DFT code, 3 runs (281 atoms): 1,065 to 1,212 s each on 32 vCPUs (AMD EPYC 9755).", "HISS single point with a search for lower states in our DFT code (282 atoms): 53 s on one H200.", "TASK single point with a search for lower states in our DFT code, 4 runs (281 to 282 atoms): 84 to 420 s each on 16 vCPUs (AMD EPYC, AMD EPYC 9755, AMD EPYC 9R45, Intel Xeon 6975P-C).", "r²SCAN relaxation in our DFT code, 5 runs (283 atoms): 10 to 23 s each on one H100.", "relaxations with a learned potential, and not DFT, 2 runs (283 atoms): 9 to 15 s each on one shared H100.", "r²SCAN single point with a search for lower states in our DFT code (283 atoms): 12 s on one H100.", "HSE06 relaxation in our DFT code (283 atoms): 15 s on one H100.", "HSE06 single point with a search for lower states in our DFT code (283 atoms): 37 s on one H100.", "HISS single point with a search for lower states in our DFT code (283 atoms): 48 s on one H100.", "r²SCAN displacements of hydrogen in our DFT code (283 atoms): 334 s on 16 vCPUs (Intel Xeon 6975P-C)."]}